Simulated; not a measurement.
{"formula": "FeOF", "space_group": "P2_1/c", "property": "refractive index and optical absorption", "method": {"name": "r²SCAN+U by independent particles, moved to HSE06's gap, without excitons, local fields, phonons or spin–orbit coupling", "program": "our DFT code", "known_error": "We have no test on magnets, and in our tests on 54 other crystals with direct gaps over 1.2 eV, it missed the refractive index measured below the gap by 3% on average."}, "notes": ["In a magnet one shift for all transitions is crude, and those within an ion's own shell, which colour many such crystals, are missing.", "The onsets share the error of HSE06's gap. In our tests on 44 magnetic insulators of 3d metals, HSE06 missed the measured gap, mostly an edge of absorption, by 0.7 eV on average, and was usually too wide.", "Coordinates of k are in the reciprocal axes of the conventional cell.", "The remaining notes are on the crystal's structure and ground state.", "In our tests on oxides, the gap in r²SCAN with a U missed measured ones by 0.5 eV on average, and was about as often too wide as too narrow.", "r²SCAN+U can choose the wrong magnetic order, or give one to a crystal that really has none."], "caution": "The crystal's structure or ground state is in some doubt; see the notes after the results.", "structure": {"cell": {"a": 5.578, "b": 4.687, "c": 5.603, "beta": 114.2}, "sites": [["Fe", "4e", 0.2191, 0.0238, 0.2473], ["O", "4e", 0.0999, 0.1964, 0.908], ["F", "4e", 0.4055, 0.693, 0.1038]], "relaxed_in": "r²SCAN+U (U = 2.5 eV on Fe)", "starting_structure": "a calculated one from the Materials Project"}, "values": {"refractive_index_at_long_wavelengths": 1.98, "electronic_permittivity": 3.92, "refractive_index_at_589_nm": 2.06, "refractive_index_at_589_nm_by_polarisation": {"at 11° from a": 1.98, "along b": 2.05, "at 13° from c": 2.15}, "birefringence_at_long_wavelengths": 0.135, "birefringence_at_589_nm": 0.169, "abbe_number": 16, "onset_of_direct_absorption_at_1_per_μm_eV": 3.82, "onset_above_band_gap_eV": 0.16, "onset_of_direct_absorption_at_10_per_μm_eV": 4.06, "direct_absorption_at_589_nm_per_μm": 0, "efficiency_of_an_ideal_solar_cell_0.5_μm_thick_by_direct_absorption_percent": 0.3}, "ground_state": {"method": "r²SCAN+U", "program": "our DFT code", "energy_above_hull_meV_per_atom": 10, "magnetic_order": "antiferromagnetic"}, "repeats": [{"of": "an absorption spectrum", "report": ["Optical spectrum by independent particles, in VASP with r²SCAN+U, on the structure that r²SCAN+U relaxed in our DFT code, without excitons, local fields, phonons or spin–orbit coupling. It takes from our DFT code what the highest bands add to ε₁. VASP's own direct gap at our DFT code's k-point is 2.75 eV, against 2.70 in our DFT code. VASP's spectrum is moved to the first run's gaps in HSE06, which weren't repeated here.", "It gives: Kane energy of the transition across the least direct gap, 0.04 eV; photon energy at which absorption reaches 1 per μm, 3.87 eV; height of the onset of absorption above the band gap, 0.21 eV; absorption coefficient at 589 nm, 0.00 per μm; spread of the onset of absorption between polarisations, 0.13 eV; refractive index at 589 nm, 2.04; birefringence at 589 nm, 0.163; electronic permittivity by independent particles, 3.87; Abbe number, 16.5; long-wave birefringence by independent particles, 0.131; limiting solar efficiency of a film 500 nm thick, 0.2%."]}], "notes_on_the_results": {"notes": ["Every transition is moved up by 1.03 eV, which makes the least direct gap 3.73 eV, as in HSE06. The band gap in HSE06 is 3.66 eV, and without phonons nothing is absorbed between the two.", "The transition across r²SCAN+U's least direct gap, at the zone-boundary point k = (0, 0.5, 0), is weak: its Kane energy 2|p|²/m is 0.05 eV, as a mean over polarisations. The first transition at that point whose mean Kane energy is 1 eV or more lies 1.57 eV higher.", "Some polarisation reaches 1 per μm at 3.78 eV, and at 3.95 eV all of them do, a spread of 0.18 eV. The first polarisation lies at 23° from c and the last at 7° from a, 50° apart.", "Up to 11 eV, the mean ε₂, smoothed by 0.1 eV, has peaks of 4.3 at 4.3 eV, 5.4 at 5.5 eV and 3.3 at 7.2 eV.", "The remaining notes are on the crystal's structure and ground state.", "Another structure of this formula, one from the Materials Project in space group P4_2/m, lies 8 meV per atom below the crystal."]}, "run_times": {"this_property": ["Our DFT code, HSE06 single point with band energies (12 atoms, 75 k-points, bands at 8 k-points, spin-polarised): 32 s on 16 vCPUs (AMD EPYC).", "Our DFT code, r²SCAN+U single point with independent-particle optics (12 atoms, 294 k-points, 147-point k-mesh for the optics, 110 bands, k·p interpolation between the k-points, spin-polarised): 59 s on 16 vCPUs (AMD EPYC).", "Our DFT code, r²SCAN+U single point with independent-particle optics (12 atoms, 294 k-points, 1 k-point for the optics, 39 empty bands, spin-polarised): 42 s on 16 vCPUs (AMD EPYC).", "Together these used 35 vCPU-minutes."]}}